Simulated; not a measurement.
{"formula": "AgCuF5", "space_group": "C2/m", "property": "a calculation that gave no result", "of": {"calculation": "a fit to the energies of spin orders", "settings": {"transition": "Curie"}}, "method": {"name": "a fit to the energies of spin orders, for the crystal as relaxed in r²SCAN+U+rVV10 (U = 3 eV on Cu)", "program": "The DFT code for the ground state"}, "notes": ["The remaining notes are on the crystal's structure and ground state.", "r²SCAN+U+rVV10 can choose the wrong magnetic order, or give one to a crystal that really has none.", "Where Cu is beyond divalent, the gap and the moments can be false: r²SCAN with a U gave both to LaCuO₃, whose films are paramagnetic metals (Wang et al., arXiv:2504.07369, 2025).", "With a U, an order of the d orbitals can distort a crystal far more than it really does."], "caution": "The crystal's structure or ground state is in some doubt; see the notes after the results.", "structure": {"cell": {"a": 10.616, "b": 5.586, "c": 7.148, "beta": 110.71}, "sites": [["Ag", "4i", 0.3634, 0, 0.1817], ["Cu", "2a", 0, 0, 0], ["Cu", "2c", 0, 0, 0.5], ["F", "4i", 0.0634, 0, 0.2825], ["F", "8j", 0.1291, 0.2403, 0.6152], ["F", "8j", 0.1298, 0.2389, 0.0187]], "relaxed_in": "r²SCAN+U+rVV10 (U = 3 eV on Cu)", "starting_structure": "a calculated one from the Alexandria database"}, "ground_state": {"method": "r²SCAN+U+rVV10", "program": "dft", "energy_above_hull_meV_per_atom": 42, "magnetic_order": "ferrimagnetic"}, "notes_on_the_results": {"notes": ["The calculation in r²SCAN+U+rVV10 (U = 3 eV on Cu) gave no ordering temperature. The couplings were to be fitted to the energies of collinear orders. 12 runs were made, in cells of up to 56 atoms, of which 4 are left out, for moments that changed their sizes or directions. The k-meshes have 30 to 48 points. That leaves too few to fix the couplings, so there are no values. Spins that turn over or change size with their order don't follow a Heisenberg model.", "The remaining notes are on the crystal's structure and ground state.", "The crystal's relaxation began in space group Cmcm with 14 atoms in the primitive cell, and didn't keep that symmetry.", "Another structure of this formula, one built by analogy with a form of CuAuF₅, in space group P-1, lies 33 meV per atom below the crystal.", "The crystal has moments on Ag, which has no U, and in our tests on such compounds so narrow a gap in r²SCAN+U+rVV10 was typically a seventh of HSE06's."]}, "run_times": {"this_calculation": ["r²SCAN+U+rVV10 single point, 12 runs (spin-polarised): from 14 s to 37 s (both of those: 28 atoms, 48 k-points) on 16 vCPUs (AMD EPYC), summing to 5.1 min."]}}